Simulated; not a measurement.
{"step": "acac* → CH3CCHC(CH3)O* + O*", "abbreviations": {"acac": "acetylacetonate, C5H7O2"}, "face": "CoSi₂(111)", "about": "Part of a network of reactions for the thermal atomic layer deposition of CoSi2 on itself. The slab was cut from the crystal at rev-vdW-DF2's lattice (a = 5.349 Å), and is 10.7 Å thick, with its lowest 50% of atoms held and Si outermost. In rev-vdW-DF2 it had the lowest surface energy of 18 endings of 9 low-index faces that aren't polar, each in its smallest cell, at chemical potentials midway between those of the film's equilibria with its two neighbouring solids. In rev-vdW-DF2's tests of this slab with Cl, CO and an adatom, a finer k-mesh than the energies' moved an energy of adsorption by up to 0.02 eV (1.6%), a wider cell (where the site was the same) by 0.01 eV (1.2%), and more held layers by 0.09 eV (7.5%), where the percentages are of those energies' mean size.", "method": "Plane-wave PAW DFT in our DFT code. rev-vdW-DF2 made the structures and vibrations, from starts that learned potentials proposed, and r²SCAN+rVV10, optB88-vdW and RPBE are single points on those structures. optB88-vdW is close kin to rev-vdW-DF2, so their agreement shows little, and RPBE has no dispersion, so it binds large fragments too weakly. A star marks what is adsorbed. Each fragment is alone in its cell on a clean face, where a film that grows is crowded and rough. Energies are electronic, with no zero-point energy unless they say so. The slab is Co36Si72, with its lowest 54 atoms held, in a cell of 1.12 nm² by 27.5 Å, with a dipole correction. Its k-mesh is 2×2 shifted for structures and 3×3 shifted for energies, which are extrapolated from a Gaussian smearing of 0.2 eV. Each energy had a search for lower electronic states. rev-vdW-DF2's also tested for a magnet, and the other methods have spin only where it found one. Wavenumbers are with the slab held still, so by the reduced mass the stretch of a bond to one of its atoms is too low, by up to about half where that atom is much the lighter. Reactants and products are each at their lowest found, and apart, from runs that aren't among those timed here. Atoms count as bonded within 1.22 times the sum of their covalent radii plus 0.1 Å, and hollows of different stacking aren't told apart.", "search": "The learned potential PET-MAD began 18 scans and 40 guesses with the bonds half made, and refined the lowest, which it also tried at 24 other places. Another learned potential climbed from 32 copies of the lowest tops. DFT tried 3 of the lowest paths, and a lower one may exist. Moves between sites and conformers are taken to be faster than the step. One calculator jumped between all these structures, which is the likely cause of any warning on its trajectory's energy.", "known_errors": ["Against 15 barriers of small molecules on Ru, Rh, Ir and NiAl, derived from measurements (three are those of functionals that match molecular beams, one of them RPBE), the mean absolute error was 0.41 eV (46% of the mean size) in rev-vdW-DF2, 0.50 (55%) in r²SCAN+rVV10, 0.35 (39%) in optB88-vdW and 0.16 (18%) in RPBE. On average rev-vdW-DF2 put the 7 from the gas 0.56 eV (77%) too low, the 5 splittings on the surface 0.29 eV (31%) too low and the 3 recombinations 0.28 eV (22%) too high. In rev-vdW-DF2, 29 differences between them of over 0.2 eV (0.87 on average) were 58% off, and 86% had the right sign. So rev-vdW-DF2 missed our pass mark (0.2 eV and 25%, with differences under 50% off and 85% right in sign). RPBE met it. Trends between faces are barely tested. No measured case had a halogen, a precursor or a large ligand, or was on Mo or a silicide.", "A random 162 steps were searched again on PET-MAD alone, about three times as hard and from another seed. In rev-vdW-DF2 its top was over 0.1 eV lower (about 14% of a typical barrier) in 24, and that much higher in 11. Only 10 of the lower ones were converged saddles that lead to the products, and those were at most 0.5 eV lower.", "As a test of the program alone, VASP made r²SCAN+rVV10 single points on the same structures for 1099 steps of smaller fragments without spin. Its barriers differed from our DFT code's by a mean 0.004 eV (0.6% of their mean size), and by at most 0.03."], "outcome": "The top is a saddle that was converged on DFT's forces, with a negative curvature along its mode. DFT relaxations from its two sides gave the structures before and after it. Those could stop at 0.05 eV/Å, so either may be a shelf and no true minimum.", "top_above_the_reactants_eV": {"rev-vdW-DF2": 0.41, "r²SCAN+rVV10": 0.36, "optB88-vdW": 0.39, "RPBE": 0.72, "range": "0.36 eV, 77% of their mean size (0.05 eV without RPBE)"}, "reaction_energy_eV": {"rev-vdW-DF2": -0.12, "r²SCAN+rVV10": -0.12, "optB88-vdW": -0.12, "RPBE": 0.13, "range": "0.25 eV, 204% of their mean size (0.00 eV without RPBE)", "signs": "differ, but only by RPBE's"}, "rates": {"about": "By transition-state theory, at kT/h over the highest in free energy of the top and the two sides, with no tunnelling, diffusion or count of equivalent paths. Where two fragments meet, a constant is per site, and is to be multiplied by both coverages. The adsorbate's atoms vibrate harmonically on a rigid slab, with imaginary modes and those under 50 cm⁻¹ raised to that, which understates the entropy of what is loosely bound.", "°C": [200, 300, 400], "forward": {"rev-vdW-DF2_zero_point_change_to_the_top_eV": -0.03, "rev-vdW-DF2_prefactor_over_the_top_at_300_°C_per_s": "1.8e+11", "log10_rate_constant_per_s": {"rev-vdW-DF2": [7.2, 8.0, 8.4], "r²SCAN+rVV10": [7.8, 8.4, 8.8], "optB88-vdW": [7.4, 8.1, 8.6], "RPBE": [3.9, 5.2, 6.1], "range": [3.9, 3.2, 2.7], "range_without_RPBE": [0.6, 0.4, 0.4]}}, "backward": {"rev-vdW-DF2_zero_point_change_to_the_top_eV": 0.0, "rev-vdW-DF2_prefactor_over_the_top_at_300_°C_per_s": "4.2e+12", "log10_rate_constant_per_s": {"rev-vdW-DF2": [7.0, 8.0, 8.7], "r²SCAN+rVV10": [7.6, 8.5, 9.1], "optB88-vdW": [7.2, 8.2, 8.9], "RPBE": [6.4, 7.5, 8.3], "range": [1.2, 1.0, 0.8], "range_without_RPBE": [0.6, 0.5, 0.4]}}}, "in_rev-vdW-DF2": {"apart": {"acac*": "O to 1 Si (×2)", "CH3CCHC(CH3)O*": "C to 1 Co and 1 Si; O to 1 Si", "O*": "O to 1 Co and 1 Si"}, "along_the_path": {"before": {"eV_against_the_top_on_the_structures_mesh": -0.17, "parting_C5–O6_Å": 1.54, "bonded": "C to 1 Si; O to 1 Co and 1 Si (×2)"}, "top": {"eV_against_the_top_on_the_structures_mesh": 0.0, "parting_C5–O6_Å": 1.98, "bonded": "C to 1 Si; O to 1 Co and 1 Si (×2)"}, "after": {"eV_against_the_top_on_the_structures_mesh": -0.41, "parting_C5–O6_Å": 3.05, "bonded": "C to 1 Si; O to 1 Co and 1 Si (×2)"}}, "at_the_top": {"bonds_to_the_slab_Å": {"C5–Si(s)": [1.95], "O6–Si(s)": [1.69], "O6–Co(s)": [2.04], "O14–Si(s)": [1.78], "O14–Co(s)": [2.11]}, "own_bonds_Å": {"C1–C5": 1.5, "C5–C7": 1.43, "C7–C9": 1.36, "C9–C10": 1.49, "C9–O14": 1.35}, "bader_charge_e": -2.17, "bader_charges_e": {"C1": 0.03, "C5": -0.43, "O6": -1.23, "C7": 0.02, "C9": 0.54, "C10": 0.03, "O14": -1.33}, "work_function_eV": {"clean": 5.15, "with_it": 4.13}, "d_band_centre_of_the_bonded_atoms_when_clean_eV": -1.26, "largest_move_of_a_slab_atom_Å": 0.2, "wavenumbers_cm-1": "241i 64 121 154 167 179 206 216 230 269 310 362 376 407 520 574 589 611 821 901 944 976 1015 1019 1069 1175 1247 1336 1340 1358 1404 1413 1423 1425 1577 2922 2930 2982 2984 3013 3031 3052", "structure_Å": "C1 0.00 0.00 2.59; H2 -0.96 -0.12 3.12; H3 0.78 0.19 3.34; H4 -0.10 0.87 1.93; C5 0.28 -1.28 1.85; O6 2.05 -0.76 1.15; C7 0.57 -2.38 2.72; H8 0.82 -2.12 3.75; C9 0.64 -3.71 2.42; C10 1.07 -4.75 3.40; H11 1.97 -5.26 3.01; H12 0.29 -5.52 3.50; H13 1.30 -4.32 4.38; O14 0.32 -4.22 1.22; Si(s) -0.54 -1.38 0.09; Co(s) 1.36 -0.24 -0.69; Si(s) 3.24 -1.47 0.18; Co(s) -0.56 -3.57 -0.59; Si(s) 1.44 -4.78 -0.05"}}, "run_times": ["a search for a fragment's poses with the learned potential PET-MAD (122 atoms): 1,440 s on 16 vCPUs (AMD EPYC).", "a search for a step's saddles with the learned potential PET-MAD (122 atoms): 2,355 s on 16 vCPUs (AMD EPYC).", "rev-vdW-DF2 search for a saddle and its ends in our DFT code, with the learned potential PET-MAD choosing the steps (122 atoms): 1,040 s on 16 vCPUs (AMD EPYC).", "rev-vdW-DF2 relaxation of a slab in our DFT code (108 atoms): 32 s on 16 vCPUs (AMD EPYC).", "rev-vdW-DF2 single point on a slab in our DFT code, with a search for lower electronic states, 3 runs (108 to 122 atoms): 19 to 471 s each on 16 vCPUs (AMD EPYC).", "r²SCAN+rVV10 single point on a slab in our DFT code, with a search for lower electronic states, 2 runs (108 to 122 atoms): 115 to 252 s each on 16 vCPUs (AMD EPYC).", "optB88-vdW single point on a slab in our DFT code, with a search for lower electronic states, 2 runs (108 to 122 atoms): 45 to 94 s each on 16 vCPUs (AMD EPYC).", "RPBE single point on a slab in our DFT code, with a search for lower electronic states, 2 runs (108 to 122 atoms): 34 to 83 s each on 16 vCPUs (AMD EPYC).", "searches for saddles and their ends with a learned potential, and not DFT (122 atoms): 23 s on one shared H100.", "rev-vdW-DF2 force constants of an adsorbate by finite differences in our DFT code, 3 runs (122 atoms): 610 to 745 s each on 16 vCPUs (AMD EPYC)."]}